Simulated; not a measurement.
{"formula": "Ni2Ga3", "space_group": "P-3m1", "property": "plasma frequency and Fermi velocity", "method": {"name": "r²SCAN", "program": "The DFT code and BoltzTraP2 26.3.1", "known_error": "In our tests on 28 metals, its plasma frequencies missed the measured ones by 13% in the median and were mostly too high, most of all in the magnets Fe and FeSn, at 1.7 and 2.6 times the measured."}, "notes": ["BoltzTraP2 interpolated the bands from 366 irreducible k-points. The sums over the Fermi surface are at 300 K, without spin–orbit coupling. The plasma frequency is Drude's, unscreened. All electrons are taken to have one mean free path λ, which isn't calculated. Correlations that make electrons heavier are left out."], "values": {"plasma_frequency_eV": 5.54, "rms_fermi_velocity_1e5_m_per_s": 7.76, "resistivity_times_mean_free_path_1e-16_ohm_m2": 13.4, "lowest_plasma_frequency_eV": 4.6, "highest_plasma_frequency_eV": 5.95, "resistivity_times_mean_free_path_along_best_axis_1e-16_ohm_m2": 11.7, "resistivity_times_mean_free_path_along_worst_axis_1e-16_ohm_m2": 18.8}, "structure": {"cell": {"a": 4.024, "c": 4.846}, "sites": [["Ni", "2d", "1/3", "2/3", 0.1419], ["Ga", "1a", 0, 0, 0], ["Ga", "2d", "1/3", "2/3", 0.6406]], "relaxed_in": "r²SCAN", "starting_structure": "a measured one from the Crystallography Open Database"}, "ground_state": {"method": "r²SCAN", "program": "dft", "energy_above_hull_meV_per_atom": 0, "magnetic_order": "none"}, "notes_on_the_results": {"notes": ["The plasma frequency is 5.95 eV in the ab plane and 4.60 along c, with a root mean square of 5.54.", "The resistivity times λ is 11.7 × 10⁻¹⁶ Ω m² in the ab plane and 18.8 along c, with a harmonic mean of 13.4."]}, "run_times": {"this_property": ["r²SCAN single point with band energies, 3 runs (5 atoms, 800 k-points): from 8 s (bands at 131 k-points) to 18 s (bands at 366 k-points) on 4 vCPUs (AMD EPYC), summing to 38 s.", "BoltzTraP2, band interpolation and Boltzmann transport, 2 runs (5 atoms, 4 bands): 8 s (366 irreducible k-points) and 9 s (131 irreducible k-points) on 4 vCPUs (AMD EPYC).", "Together these used 3.7 vCPU-minutes."]}}